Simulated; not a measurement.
{"formula": "La2MoO6", "space_group": "I-42m", "property": "core-level binding energy in X-ray photoemission", "of": {"line": "Mo 3d5/2"}, "method": {"name": "HSE06 without the valence electrons' spin–orbit coupling, with a core electron taken out of one atom in a supercell of 72 atoms, and the valence electrons relaxed (ΔSCF)", "program": "dft", "known_error": "In our tests without moments, this calculation in HSE06 put 15 measured lines of elements past Ti too low by 0.4 to 2.8 eV, so only differences between one element's crystals should be set against measurements."}, "notes": ["The hole leaves the supercell charged. The DFT code adds 0.42 eV for its periodic images, with the electrons' permittivity of 3.9 that it gives in r²SCAN.", "Counted from the valence band's top, an energy tells as much of that top as of the atom's charge, and a spectrum that is counted from the Fermi level would lie higher.", "The energies are the calculation's own, with no measured line to set their scale. In the supercell, the DFT code's search for a lower state of the electrons was off. Satellites, vibrations and surfaces are left out.", "The remaining notes are on the crystal's structure and ground state.", "A real form can lie above another if it is made at high pressure or temperature. DFT can also misrank two forms, as r²SCAN puts rutile above anatase, and hcp Co above bcc.", "In a wide-gap oxide of Ti, V, Nb, Ta, Mo or W, the gap in r²SCAN is typically 0 to 15% below the measured edge of absorption, by our tests."], "caution": "The crystal's structure or ground state is in some doubt; see the notes after the results.", "structure": {"cell": {"a": 4.289, "c": 16.211}, "sites": [["La", "4e", 0, 0, 0.3202], ["Mo", "2a", 0, 0, 0], ["O", "4d", 0, 0.5, 0.25], ["O", "8i", 0.231, 0.231, 0.0662]], "relaxed_in": "r²SCAN", "starting_structure": "a calculated one from the Materials Project"}, "values": {"binding_energy_from_the_valence_band_top_eV": 228.46, "counted_from": "the valence band's top"}, "ground_state": {"method": "r²SCAN", "program": "dft", "energy_above_hull_meV_per_atom": 84, "magnetic_order": "none"}, "notes_on_the_results": {"notes": ["The same calculation in plain r²SCAN gives 230.22 eV. Part of that difference is the core's own, and alike in all of the element's crystals.", "The remaining notes are on the crystal's structure and ground state.", "The crystal lies 84 meV per atom above another structure of this formula, one from the Materials Project in space group I4_1/acd."]}, "run_times": {"this_property": ["HSE06 single point (9 atoms, 72 k-points): 16 s on 16 vCPUs (AMD EPYC).", "r²SCAN DFPT permittivity and Born charges with their ground state (9 atoms, 64 k-points, 64-point k-mesh for the density and further k-points of its own for the field's response): 14 s on 4 vCPUs (Intel Xeon).", "pydefect, image-charge correction: 2 s on 4 vCPUs (AMD EPYC).", "HSE06 ΔSCF core-level binding energy from a ground state and a spin-polarised core-hole run (72 atoms, 9 k-points): 13 min on 32 vCPUs (AMD EPYC).", "r²SCAN single point (9 atoms, 72 k-points): 6 s on 4 vCPUs (Intel Xeon).", "r²SCAN ΔSCF core-level binding energy from a ground state and a spin-polarised core-hole run (72 atoms, 9 k-points): 58 s on 16 vCPUs (AMD EPYC).", "Together these used 7.4 vCPU-hours."]}}